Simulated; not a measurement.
{"material": "amorphous LaTaO₄ on monolayer MoSe₂", "family": "amorphous insulators on monolayer channels", "design": {"channel": "MoSe2", "host": "La", "guest": "Ta", "share": 0.5, "nitrogen": 0}, "what": "one periodic stack of amorphous LaTaO₄ and monolayer MoSe₂, with two interfaces", "formula": "La19Mo12Ta19H8O80Se24", "method": "A stack is periodic, with one perfect trigonal prismatic sheet of 12 formula units between the two faces of a film of the insulator. The film was melted and quenched alone by the learned potential PET-MAD, with every mass set to 25 u, and four hydrogens on each face, which extra anions balance (two H₂O in an oxide). Restraints kept it within 21 Å, the anions apart, and each hydrogen on an anion near its face. That potential, with D3's dispersion, laid the sheet on the film and set the stack's height. Then r²SCAN+rVV10 relaxed its atoms for up to about eight steps at Γ, and r²SCAN at one other k-point lined up the sheet and the film's middle by the potentials at their atoms. The insulator's edges are medians over 6 cells of the glass alone, which PET-MAD quenched and r²SCAN relaxed. They are from PBE0 with 1/ε∞ of exact exchange, in one snapshot of PET-MAD's zero-point and 300 K vibrations. The sheet is cut from the 2H crystal, as r²SCAN+rVV10 relaxes that. Its edges are the free sheet's in HSE06, each moved as spin–orbit coupling moves r²SCAN's. The code is our DFT code, but for the crystal, the spin–orbit shifts and the glass's ε∞, which are VASP's.", "check_against_measurements": {"summary": "This method failed its check, against 20 barriers for holes by photoemission on MoS₂ and WS₂ of one or more layers. A change of insulator was 1.31 eV off (root mean square), where 0.5 was allowed and predicting no change gives 1.28. The values were 1.0 eV off, and the worst, one each of TiO₂ and ZnO, 2.5 eV. Three changes of channel on silica were 0.95 eV off, against 0.57. Six conduction edges by internal photoemission were from 0.4 eV too low to 1.4 eV too high. These figures are from before hydrogen was tethered to the anions in the melt. The channel's gap, which the barrier for electrons subtracts, is unchecked, as are the density, the permittivity and the bonds.", "properties": {}}, "caveats": ["The barriers rest on the dipoles of the film's faces, which the potential and the assumed amount of hydrogen set, and the standard errors leave that out. The potential feels no long-range field, and nothing keeps a film unpolarised. So a stack's barriers are for the film's middle, between faces whose own can differ by 2 eV. An insulator that is grown on a sheet may meet it quite differently, and its screening of the sheet's gap isn't included.", "A stack has a gap if r²SCAN gives it over 0.3 eV at its one k-point. The others are averaged in, and the mean is unsound if they are the majority.", "By our own rule, a cell is partly crystallised if its cations' strongest Bragg peak is over half a perfect crystal's. Glassy ones have 0.15 to 0.4 of it, and some lie between.", "The hybrid's gaps of these glasses can miss those of real films by about 2 eV either way. Silica's is 9.9 eV against a measured 8.9 (Afanas'ev and Stesmans, 2000).", "The quick quench leaves defects in some films, such as molecules of water, or silicon with under four anions."], "this_stack": {"electron_barrier_ev": 2.615, "hole_barrier_ev": 1.382, "r2scan_gap_at_one_k_point_ev": 1.981}, "mean_of_all_stacks": {"electron_barrier_ev": 2.312, "hole_barrier_ev": 1.686, "percent_with_a_gap": 100.0}, "partly_crystallised": false, "strongest_bragg_peak_of_the_cations": 0.187, "closest_pair_across_without_hydrogen": {"atoms": "Se–O", "angstrom": 2.99}, "hydrogens_on_no_anion": 0, "oxygens_with_two_or_more_hydrogens": 1, "quench_ps": 15.3, "structure_from_learned_potential": {"lattice_angstrom": [[11.46, 0.0, 0.0], [-5.73, 9.924, 0.0], [0.0, 0.0, 26.124]], "sites_fractional": [["Mo", 0.1497, 0.6514, 0.0493], ["Se", 0.8183, 0.3206, 0.9855], ["Se", 0.8184, 0.3194, 0.1128], ["Mo", 0.319, 0.9877, 0.0486], ["Se", 0.9831, 0.6505, 0.9865], ["Se", 0.9841, 0.6529, 0.1127], ["Mo", 0.1513, 0.153, 0.048], ["Se", 0.8204, 0.8215, 0.9868], ["Se", 0.8188, 0.8192, 0.1126], ["Mo", 0.3181, 0.4873, 0.0486], ["Se", 0.9843, 0.1535, 0.9853], ["Se", 0.9872, 0.1544, 0.1125], ["Mo", 0.4858, 0.82, 0.0491], ["Se", 0.1506, 0.4864, 0.9854], ["Se", 0.1517, 0.4858, 0.1121], ["Mo", 0.4857, 0.32, 0.0482], ["Se", 0.1517, 0.9852, 0.9848], ["Se", 0.1518, 0.9865, 0.1113], ["Mo", 0.6514, 0.6531, 0.049], ["Se", 0.3185, 0.3204, 0.9849], ["Se", 0.3187, 0.3203, 0.111], ["Mo", 0.821, 0.9881, 0.0499], ["Se", 0.4847, 0.6536, 0.9856], ["Se", 0.4851, 0.6537, 0.1123], ["Mo", 0.6525, 0.1549, 0.0492], ["Se", 0.3163, 0.8184, 0.9864], ["Se", 0.3187, 0.8207, 0.1121], ["Mo", 0.818, 0.4857, 0.0496], ["Se", 0.4859, 0.1531, 0.985], ["Se", 0.4849, 0.1539, 0.112], ["Mo", 0.9857, 0.8188, 0.049], ["Se", 0.6529, 0.4876, 0.9853], ["Se", 0.6505, 0.4862, 0.1123], ["Mo", 0.9846, 0.3198, 0.049], ["Se", 0.6558, 0.9889, 0.9875], ["Se", 0.6522, 0.9873, 0.1125], ["O", 0.4283, 0.597, 0.5412], ["O", 0.7157, 0.3215, 0.3652], ["O", 0.5716, 0.596, 0.6346], ["O", 0.1387, 0.5895, 0.3679], ["O", 0.2346, 0.3105, 0.3025], ["La", 0.5414, 0.3713, 0.3915], ["Ta", 0.2687, 0.1755, 0.2875], ["La", 0.0885, 0.153, 0.5065], ["O", 0.8737, 0.1231, 0.5082], ["O", 0.7427, 0.2763, 0.6543], ["O", 0.1263, 0.6185, 0.2255], ["La", 0.0071, 0.2954, 0.7963], ["O", 0.1981, 0.0181, 0.4796], ["O", 0.5573, 0.475, 0.4903], ["O", 0.6551, 0.4062, 0.7394], ["La", 0.7418, 0.9727, 0.8601], ["O", 0.2187, 0.1711, 0.5824], ["O", 0.2235, 0.0522, 0.8495], ["La", 0.6663, 0.2645, 0.8104], ["O", 0.8018, 0.5801, 0.5485], ["O", 0.0532, 0.4982, 0.8292], ["O", 0.2325, 0.6439, 0.6218], ["O", 0.6297, 0.0373, 0.3977], ["La", 0.7922, 0.2285, 0.4477], ["O", 0.4575, 0.3206, 0.664], ["O", 0.1935, 0.507, 0.73], ["O", 0.1317, 0.0069, 0.7412], ["O", 0.795, 0.1873, 0.8407], ["Ta", 0.1352, 0.4592, 0.6423], ["O", 0.3974, 0.5544, 0.8251], ["O", 0.3711, 0.1076, 0.3994], ["O", 0.4457, 0.2359, 0.306], ["O", 0.6518, 0.8802, 0.7751], ["O", 0.8335, 0.1047, 0.617], ["Ta", 0.2207, 0.7083, 0.4254], ["La", 0.6219, 0.5522, 0.8224], ["O", 0.1885, 0.8391, 0.3887], ["O", 0.7016, 0.1584, 0.2841], ["O", 0.5071, 0.9039, 0.883], ["La", 0.821, 0.7568, 0.5976], ["Ta", 0.6773, 0.4119, 0.5164], ["La", 0.0917, 0.7178, 0.3077], ["O", 0.3344, 0.9916, 0.5641], ["Ta", 0.826, 0.1734, 0.682], ["O", 0.0612, 0.3986, 0.5794], ["O", 0.9757, 0.879, 0.4125], ["O", 0.5651, 0.2957, 0.566], ["O", 0.3693, 0.7533, 0.7882], ["O", 0.7297, 0.5945, 0.3974], ["Ta", 0.8017, 0.8637, 0.7399], ["O", 0.9366, 0.2766, 0.3671], ["O", 0.5641, 0.9752, 0.5985], ["O", 0.6387, 0.0446, 0.7016], ["O", 0.868, 0.0601, 0.7282], ["O", 0.1433, 0.7823, 0.7881], ["O", 0.2995, 0.9127, 0.2726], ["O", 0.8408, 0.3097, 0.7422], ["O", 0.9021, 0.7457, 0.3144], ["O", 0.4025, 0.8432, 0.4434], ["La", 0.4058, 0.3915, 0.5765], ["La", 0.1238, 0.8135, 0.7024], ["O", 0.9334, 0.4659, 0.2841], ["O", 0.402, 0.458, 0.4018], ["O", 0.4946, 0.0308, 0.793], ["O", 0.6829, 0.6679, 0.7394], ["Ta", 0.5616, 0.8497, 0.398], ["Ta", 0.4157, 0.5407, 0.4708], ["O", 0.0614, 0.7896, 0.607], ["O", 0.373, 0.9091, 0.6975], ["La", 0.1819, 0.393, 0.3756], ["O", 0.1152, 0.6814, 0.4812], ["Ta", 0.3651, 0.5999, 0.7533], ["Ta", 0.5812, 0.4958, 0.6911], ["Ta", 0.8262, 0.7656, 0.3728], ["O", 0.0235, 0.2848, 0.6831], ["Ta", 0.17, 0.977, 0.5846], ["La", 0.4948, 0.1103, 0.6395], ["O", 0.2841, 0.361, 0.4975], ["O", 0.2788, 0.4229, 0.6418], ["O", 0.6892, 0.8496, 0.5595], ["O", 0.446, 0.8069, 0.3451], ["Ta", 0.1741, 0.0196, 0.4074], ["Ta", 0.8326, 0.4547, 0.6988], ["O", 0.8848, 0.8538, 0.68], ["O", 0.9816, 0.101, 0.8451], ["O", 0.6723, 0.7324, 0.877], ["O", 0.4688, 0.7311, 0.7035], ["Ta", 0.4974, 0.9091, 0.7457], ["O", 0.2398, 0.1353, 0.2168], ["Ta", 0.0984, 0.0564, 0.8072], ["O", 0.1756, 0.2324, 0.7783], ["O", 0.8367, 0.3947, 0.5088], ["La", 0.4912, 0.0486, 0.3256], ["O", 0.6064, 0.2786, 0.4597], ["Ta", 0.9992, 0.6227, 0.824], ["O", 0.142, 0.1651, 0.4121], ["Ta", 0.83, 0.3077, 0.3195], ["O", 0.9345, 0.5942, 0.7458], ["O", 1.0, 0.9489, 0.5567], ["O", 0.9878, 0.5122, 0.6571], ["O", 0.082, 0.7253, 0.8818], ["O", 0.1606, 0.0269, 0.3275], ["O", 0.9072, 0.8779, 0.7955], ["O", 0.7144, 0.8447, 0.3659], ["La", 0.2107, 0.2099, 0.6902], ["Ta", 0.7245, 0.0243, 0.5563], ["La", 0.296, 0.8905, 0.8538], ["O", 0.7592, 0.5434, 0.6582], ["O", 0.5114, 0.3235, 0.8488], ["O", 0.2679, 0.5646, 0.4457], ["La", 0.0151, 0.5781, 0.558], ["O", 0.6319, 0.0686, 0.5059], ["La", 0.429, 0.0477, 0.4822], ["O", 0.5497, 0.7205, 0.4475], ["O", 0.8077, 0.5227, 0.8381], ["O", 0.2344, 0.025, 0.6527], ["La", 0.4623, 0.7372, 0.6107], ["O", 0.4356, 0.4782, 0.7375], ["H", 0.1456, 0.6122, 0.19], ["H", 0.3136, 0.9005, 0.2371], ["H", 0.2564, 0.193, 0.1874], ["H", 0.0442, 0.5332, 0.2353], ["H", 0.4156, 0.2628, 0.8526], ["H", 0.3984, 0.6152, 0.8509], ["H", 0.4916, 0.8572, 0.9152], ["H", 0.6971, 0.7204, 0.9111]]}, "structure_after_r2scan": {"lattice_angstrom": [[11.46, 0.0, 0.0], [-5.73, 9.924, 0.0], [0.0, 0.0, 26.124]], "sites_fractional": [["Mo", 0.15, 0.6229, 0.0494], ["Se", 0.819, 0.2914, 0.9856], ["Se", 0.8186, 0.2909, 0.1133], ["Mo", 0.3191, 0.9585, 0.049], ["Se", 0.9839, 0.6226, 0.9856], ["Se", 0.9845, 0.6229, 0.1135], ["Mo", 0.1523, 0.1239, 0.0493], ["Se", 0.8216, 0.7919, 0.9871], ["Se", 0.8195, 0.7897, 0.1134], ["Mo", 0.3186, 0.4583, 0.0489], ["Se", 0.9855, 0.1243, 0.9859], ["Se", 0.9872, 0.1254, 0.1136], ["Mo", 0.4863, 0.791, 0.049], ["Se", 0.1509, 0.4572, 0.9854], ["Se", 0.152, 0.4574, 0.113], ["Mo", 0.4856, 0.2911, 0.0488], ["Se", 0.1518, 0.9571, 0.9854], ["Se", 0.1528, 0.957, 0.1129], ["Mo", 0.6518, 0.6242, 0.0493], ["Se", 0.3183, 0.2908, 0.9852], ["Se", 0.3196, 0.292, 0.1123], ["Mo", 0.8209, 0.9584, 0.0505], ["Se", 0.4856, 0.6242, 0.9851], ["Se", 0.4854, 0.6245, 0.1126], ["Mo", 0.6525, 0.1249, 0.0494], ["Se", 0.3165, 0.7895, 0.9862], ["Se", 0.3191, 0.7912, 0.1124], ["Mo", 0.8184, 0.4575, 0.0496], ["Se", 0.4861, 0.1245, 0.9851], ["Se", 0.4855, 0.1249, 0.1128], ["Mo", 0.9869, 0.7898, 0.0497], ["Se", 0.6527, 0.4584, 0.9852], ["Se", 0.6512, 0.4573, 0.1128], ["Mo", 0.9852, 0.2908, 0.0495], ["Se", 0.6565, 0.9595, 0.9867], ["Se", 0.6521, 0.9577, 0.1132], ["O", 0.4396, 0.6104, 0.5394], ["O", 0.7039, 0.3152, 0.3552], ["O", 0.5782, 0.6085, 0.6347], ["O", 0.1324, 0.6063, 0.373], ["O", 0.2307, 0.284, 0.3114], ["La", 0.5307, 0.3666, 0.3898], ["Ta", 0.2567, 0.1431, 0.2962], ["La", 0.0811, 0.1999, 0.525], ["O", 0.8639, 0.1368, 0.5054], ["O", 0.7416, 0.2824, 0.6534], ["O", 0.144, 0.6779, 0.2321], ["La", 0.0107, 0.3006, 0.7944], ["O", 0.1738, 0.0163, 0.4946], ["O", 0.5595, 0.4821, 0.4874], ["O", 0.6583, 0.4121, 0.7384], ["La", 0.7374, 0.9774, 0.8552], ["O", 0.2275, 0.1918, 0.588], ["O", 0.2318, 0.061, 0.8481], ["La", 0.6745, 0.2766, 0.81], ["O", 0.7985, 0.5849, 0.5468], ["O", 0.0467, 0.5012, 0.8279], ["O", 0.2289, 0.6479, 0.6201], ["O", 0.6306, 0.0444, 0.3889], ["La", 0.785, 0.2298, 0.4431], ["O", 0.4629, 0.3316, 0.6638], ["O", 0.1932, 0.5113, 0.7279], ["O", 0.1367, 0.0155, 0.7397], ["O", 0.7986, 0.1944, 0.8409], ["Ta", 0.1398, 0.4631, 0.6419], ["O", 0.3975, 0.5702, 0.8256], ["O", 0.3387, 0.134, 0.4124], ["O", 0.4404, 0.2185, 0.3112], ["O", 0.6542, 0.8834, 0.7726], ["O", 0.8284, 0.1157, 0.6124], ["Ta", 0.218, 0.7133, 0.4316], ["La", 0.6112, 0.5531, 0.8213], ["O", 0.1844, 0.8529, 0.4047], ["O", 0.7408, 0.1931, 0.2721], ["O", 0.4983, 0.8816, 0.8833], ["La", 0.8226, 0.7687, 0.5952], ["Ta", 0.6793, 0.4189, 0.5125], ["La", 0.0989, 0.7557, 0.3194], ["O", 0.3445, 0.0168, 0.5631], ["Ta", 0.8257, 0.1767, 0.6797], ["O", 0.0701, 0.3939, 0.5777], ["O", 0.9526, 0.8756, 0.4205], ["O", 0.5712, 0.3051, 0.5634], ["O", 0.3691, 0.7621, 0.7862], ["O", 0.7183, 0.592, 0.3962], ["Ta", 0.8085, 0.8693, 0.7389], ["O", 0.9412, 0.2995, 0.3637], ["O", 0.5577, 0.9795, 0.5951], ["O", 0.6393, 0.0438, 0.697], ["O", 0.8702, 0.0641, 0.7256], ["O", 0.1404, 0.7891, 0.7865], ["O", 0.2933, 0.963, 0.2754], ["O", 0.8426, 0.3098, 0.7398], ["O", 0.8993, 0.7575, 0.3191], ["O", 0.4055, 0.8472, 0.4389], ["La", 0.4204, 0.4059, 0.576], ["La", 0.1229, 0.8219, 0.6992], ["O", 0.944, 0.5061, 0.2845], ["O", 0.3975, 0.4601, 0.4013], ["O", 0.5093, 0.0386, 0.7939], ["O", 0.6897, 0.6734, 0.7399], ["Ta", 0.553, 0.8553, 0.3914], ["Ta", 0.421, 0.5504, 0.4698], ["O", 0.0602, 0.8017, 0.5987], ["O", 0.3726, 0.9198, 0.6982], ["La", 0.1783, 0.3862, 0.3801], ["O", 0.1292, 0.6919, 0.4918], ["Ta", 0.365, 0.6064, 0.7519], ["Ta", 0.5876, 0.5072, 0.6909], ["Ta", 0.8121, 0.7671, 0.3759], ["O", 0.0261, 0.2867, 0.6797], ["Ta", 0.1673, 0.9909, 0.5789], ["La", 0.4899, 0.1173, 0.6371], ["O", 0.2913, 0.3717, 0.499], ["O", 0.2912, 0.4413, 0.6419], ["O", 0.6871, 0.8561, 0.5565], ["O", 0.4492, 0.8288, 0.3349], ["Ta", 0.1458, 0.0277, 0.4222], ["Ta", 0.8324, 0.4572, 0.6969], ["O", 0.8906, 0.8551, 0.6793], ["O", 0.9835, 0.1049, 0.8431], ["O", 0.6891, 0.7429, 0.8763], ["O", 0.4684, 0.7381, 0.7022], ["Ta", 0.5003, 0.9164, 0.7434], ["O", 0.212, 0.1142, 0.2242], ["Ta", 0.1056, 0.0658, 0.8059], ["O", 0.1818, 0.2415, 0.7772], ["O", 0.8397, 0.4037, 0.5032], ["La", 0.5331, 0.0726, 0.3113], ["O", 0.6052, 0.2802, 0.4562], ["Ta", 0.9973, 0.6291, 0.8226], ["O", 0.1056, 0.1668, 0.4258], ["Ta", 0.8459, 0.339, 0.3145], ["O", 0.9364, 0.5936, 0.7448], ["O", 0.9949, 0.982, 0.5664], ["O", 0.9879, 0.5121, 0.6548], ["O", 0.0843, 0.7312, 0.8809], ["O", 0.138, 0.0119, 0.3418], ["O", 0.9152, 0.8858, 0.7941], ["O", 0.7042, 0.8467, 0.3601], ["La", 0.2132, 0.2127, 0.6868], ["Ta", 0.7143, 0.0273, 0.5527], ["La", 0.2974, 0.892, 0.8505], ["O", 0.7636, 0.5516, 0.6574], ["O", 0.5113, 0.3239, 0.8483], ["O", 0.2669, 0.5675, 0.4471], ["La", 0.0061, 0.5761, 0.5606], ["O", 0.6191, 0.0603, 0.4989], ["La", 0.4185, 0.0509, 0.4803], ["O", 0.548, 0.7246, 0.4405], ["O", 0.8064, 0.5364, 0.8375], ["O", 0.2319, 0.0269, 0.6492], ["La", 0.4598, 0.7425, 0.6095], ["O", 0.4434, 0.4909, 0.739], ["H", 0.1991, 0.6682, 0.2066], ["H", 0.2804, 0.9465, 0.2391], ["H", 0.1931, 0.1734, 0.2043], ["H", 0.0627, 0.5895, 0.2393], ["H", 0.4161, 0.2574, 0.8506], ["H", 0.3967, 0.6416, 0.8446], ["H", 0.4829, 0.8129, 0.9081], ["H", 0.7661, 0.748, 0.8938]]}, "definitions": "The barrier for holes is the channel's valence edge less the insulator's, and that for electrons is the insulator's conduction edge less the channel's. By our own rule, the glass's valence edge passes over one filled level for every 20 anions, which in oxides usually puts it 0.2 to 0.7 eV under the highest, and with nitrogen can put it further. Its conduction edge passes over up to as many empty levels that are spread over fewer than ten atoms.", "run_times": ["r²SCAN and HSE06 on the channel in our DFT code, 2 runs (3 to 12 atoms): 10 to 58 s each on 16 vCPUs (AMD EPYC).", "melt, quench and vibrations of the glass with PET-MAD, 6 runs (96 atoms): 707 to 2,110 s each on 4 vCPUs (AMD EPYC, Intel Xeon).", "r²SCAN relaxation of the glass in our DFT code, 6 runs (96 atoms): 249 to 568 s each on 16 vCPUs (AMD EPYC).", "levels of the glass in our DFT code, once with HSE06 and twice with dielectric-dependent PBE0, 6 runs (96 atoms): 239 to 573 s each on 16 vCPUs (AMD EPYC, Intel Xeon).", "melt and quench of the film with PET-MAD, 16 runs (126 atoms): 955 to 2,095 s each on 4 vCPUs (AMD EPYC, Intel Xeon).", "relaxation of the sheet on the film with PET-MAD and D3, 16 runs (162 atoms): 455 to 770 s each on 4 vCPUs (AMD EPYC).", "r²SCAN+rVV10 relaxation of the stack in our DFT code, 15 runs (162 atoms): 79 to 463 s each on 16 vCPUs (AMD EPYC, Intel Xeon).", "r²SCAN+rVV10 relaxation of the stack in our DFT code, with no result as it stopped with an error, 2 runs: 568 to 605 s each on 16 vCPUs (AMD EPYC)."]}